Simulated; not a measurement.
{"formula": "NaMgTiCl6", "space_group": "C2/c", "property": "relaxed structure and formation energy", "method": {"name": "r²SCAN+U (U = 1.4 eV on Ti)", "program": "dft", "known_error": "On oxides and halides with a U in our tests, it missed measured formation enthalpies by 0.03 eV per atom and volumes by 1% on average. Its competing phases and elements may have used any of our builds. Put on one zero, their energies agreed within 0.13 meV per atom in nine of ten, but about one magnetic run in fifty ended in another state."}, "notes": ["A learned potential took the relaxation's first steps, and DFT finished it. No distortion of lower symmetry was looked for, except any that an order of spins or orbitals brings, so the crystal may be unstable against one.", "The hull is built from a list of measured and predicted phases of these elements, in the same method. Most of those were relaxed by a learned potential and then loosely by DFT, which in a few left the potential's cell as it was.", "The energies of the metals with a U, and of O₂, F₂ and Cl₂, each have a shift that is fitted to measured formation enthalpies.", "A label such as Cl1 counts that element's sites, in the structure's order.", "The crystal's structure is within 0.1 Å of space group P-31c.", "The formation energy is relative to bcc Na, hcp Mg, Ti's fitted energy and Cl₂'s fitted energy.", "Our list of phases has no other structure of this formula, so none was compared.", "In our tests on five chlorides and bromides, the gap in r²SCAN with a U was up to 1.5 eV too narrow.", "r²SCAN+U can choose the wrong magnetic order, or give one to a crystal that really has none.", "A U can give moments to a compound with one d electron that really has none, as it does the metal SrVO₃, and VO₂, whose ions really pair.", "With a U, an order of the d orbitals can distort a crystal far more than it really does."], "caution": "Some of these results are doubtful; see the notes after them.", "values": {"formation_energy_eV_per_atom": -2.028, "energy_above_hull_meV_per_atom": 0, "band_gap_eV": 1.71, "gap_is_direct": true, "least_direct_gap_eV": 1.71, "density_g_per_cm3": 2.39, "volume_Å3_per_atom": 23.8, "magnetic_order": "ferromagnetic", "kind_of_order_is_decided_in_this_method": false, "net_moment_μB_per_formula_unit": 1.0, "dimensions_of_bonding": 3, "is_polar": false, "nearest_neighbours_Å": {"Ti–Cl": 2.42, "Mg–Cl": 2.49, "Na–Cl": 2.82}, "neighbours": {"Na": "6 Cl (2 at 2.82, 2 at 2.83 and 2 at 2.84 Å) [NaCl₆ octahedron]", "Mg": "6 Cl (2 at 2.49, 2 at 2.50 and 2 at 2.51 Å) [MgCl₆ octahedron, angles 83 to 94°]", "Ti": "6 Cl (2 at 2.42, 2 at 2.45 and 2 at 2.46 Å) [TiCl₆ octahedron, angles 85 to 95°]", "Cl1": "1 Ti at 2.45 Å, 1 Mg at 2.50 Å and 1 Na at 2.83 Å", "Cl2": "1 Ti at 2.42 Å, 1 Mg at 2.51 Å and 1 Na at 2.84 Å", "Cl3": "1 Ti at 2.46 Å, 1 Mg at 2.49 Å and 1 Na at 2.82 Å"}, "shortest_distances_of_other_pairs_Å": {"Mg–Ti": 3.67}, "lowest_mixture_of_other_formulas": [{"formula": "TiCl3", "space_group": "P-1", "share_of_atoms": 0.444, "formation_energy_eV_per_atom": -1.892, "structure_is_from": "the Materials Project"}, {"formula": "MgCl2", "space_group": "R-3m", "share_of_atoms": 0.278, "formation_energy_eV_per_atom": -2.148, "structure_is_from": "the Materials Project"}, {"formula": "Na6MgCl8", "space_group": "Fm-3m", "share_of_atoms": 0.278, "formation_energy_eV_per_atom": -2.103, "structure_is_from": "the Materials Project"}], "energy_above_that_mixture_meV_per_atom": -6}, "structure": {"cell": {"a": 6.39, "b": 10.941, "c": 12.253, "beta": 90.3}, "sites": [["Na", "4a", 0, 0, 0], ["Mg", "4e", 0, 0.3319, 0.25], ["Ti", "4e", 0, 0.6675, 0.25], ["Cl", "8f", 0.1407, 0.4971, 0.8642], ["Cl", "8f", 0.1755, 0.1832, 0.8643], ["Cl", "8f", 0.1838, 0.1764, 0.3634]], "relaxed_in": "r²SCAN+U (U = 1.4 eV on Ti)", "before_relaxation": {"source": "a calculated one from the Alexandria database", "space_group": "P-31c", "cell": {"a": 6.401, "c": 12.509}, "sites": [["Na", "2b", 0, 0, 0], ["Mg", "2c", "1/3", "2/3", 0.25], ["Ti", "2d", "2/3", "1/3", 0.25], ["Cl", "12i", 0.0094, 0.3655, 0.6386]]}}, "notes_on_the_results": {"notes": ["The lowest orders that were compared lie within 1 meV per magnetic atom of each other, so in this method the crystal would order only below about 10 K, if at all, unless other pairs of spins couple more strongly.", "The crystal's relaxation began in space group P-31c with 18 atoms in the primitive cell, and didn't keep that symmetry.", "Through its 6 Cl, Na shares corners with 6 Mg and 6 Ti. Through its 6 Cl, Mg shares edges with 3 Ti, and corners with 6 Na. Through its 6 Cl, Ti shares edges with 3 Mg, and corners with 6 Na.", "The magnetic order is undecided, since the lowest states are too close to rank with confidence.", "Occupations of the d shells' natural orbitals, out of 1 for each spin, with U = 1.4 eV on Ti: Ti, majority 0.99, 0.26, 0.24, 0.10, 0.09 and minority 0.23, 0.22, 0.09, 0.08, 0.06.", "The electrons with a U may settle in several states, and this is the lowest that a search found in this cell. The orbitals with a U have less symmetry than the starting structure, and the atoms were free to follow.", "The band gap is direct, at the zone-boundary point k = (0, 1, 0). Both edges of the gap belong to the majority spin. Here k is in the reciprocal axes of the conventional cell."]}, "run_times": {"relaxation_and_ground_state": ["The learned potential PET-MAD, first guess at the structure, which DFT may not use (18 atoms): 13 s on 4 vCPUs (AMD EPYC).", "r²SCAN+U single point (18 atoms, 32 k-points, spin-polarised): 59 s on 4 vCPUs (Intel Xeon).", "r²SCAN+U search for the lowest filling of the orbitals, 3 runs (18 atoms, 12 k-points, spin-polarised, light settings): 25 s to 13 min each on 4 vCPUs (Intel Xeon), summing to 23 min.", "r²SCAN+U single point, 14 runs (18 atoms): from 13 s (18 k-points, light settings) to 2.3 min (32 k-points, spin-polarised) on 4 vCPUs (Intel Xeon), summing to 12 min.", "r²SCAN+U single point, 8 runs (36 atoms, spin-polarised, light settings): from 11 s to 25 s (both of those: 8 k-points) on 16 vCPUs (Intel Xeon), summing to 2.1 min.", "r²SCAN+U relaxation, 5 runs (18 atoms, spin-polarised): from 16 s (24 k-points, 5 steps) to 81 s (24 k-points, 10 steps) on 16 vCPUs (Intel Xeon), summing to 3.5 min.", "r²SCAN+U single point with band energies, 2 runs (18 atoms, 108 k-points, spin-polarised): 21 s (bands at 5 k-points) and 25 s (bands at 50 k-points) on 16 vCPUs (Intel Xeon).", "Together these used 4.1 vCPU-hours."]}}